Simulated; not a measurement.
{"formula": "InF3", "space_group": "R-3c", "property": "the gap in a hybrid made for molecules, with unscreened exchange at long range", "method": {"name": "a long-range corrected hybrid, starting from the crystal as relaxed in r²SCAN", "program": "dft", "settings": {"hybrid": "CAM-B3LYP"}, "run_in": "CAM-B3LYP", "as_run": ["The DFT code calculated the crystal as relaxed in r²SCAN, with no atom moved, in CAM-B3LYP, which has 19% exact exchange at short range and 65% at long range, with parameters fitted to molecules."], "in_general": "CAM-B3LYP (Yanai et al., 2004) and LC-ωPBE (Vydrov and Scuseria, 2006) lack a crystal's screening. Spin–orbit coupling and zero-point motion are left out. Allowing for those, in our tests CAM-B3LYP's gaps were 1 to 3 eV too wide in semiconductors and main-group oxides, and LC-ωPBE's 4 to 5, reaching 5 and 7 with partly filled d shells. CAM-B3LYP was within about 1 eV in alkali halides and alkaline-earth fluorides. The DFT code gives the levels and the moments. Our own scripts find the band edges, taking levels between the k-mesh's points from a like hybrid of shorter range."}, "notes": ["The DFT code calculated the crystal as relaxed in r²SCAN, with no atom moved, in CAM-B3LYP, which has 19% exact exchange at short range and 65% at long range, with parameters fitted to molecules."], "values": {"band_gap_by_CAM-B3LYP_in_eV": 9.6}, "structure": {"cell": {"a": 5.296, "c": 14.602}, "sites": [["In", "6b", 0, 0, 0], ["F", "18e", 0.3671, 0, 0.25]], "relaxed_in": "r²SCAN", "starting_structure": "a measured one from the Crystallography Open Database"}, "notes_on_the_results": {"notes": ["Band gap (CAM-B3LYP): 9.60 eV, indirect, from the zone-boundary point k = (0, 0.5, 1) to Γ. The least direct gap is 9.61 eV, at Γ. r²SCAN's own gap is 5.13 eV, and its least direct gap is 5.18 eV. Here k is in the reciprocal axes of the conventional cell."]}, "run_times": {"this_calculation": ["CAM-B3LYP single point (8 atoms, 50 k-points): 7 s on 16 vCPUs (AMD EPYC).", "The DFT code, double-range-separated hybrid single point with band energies (8 atoms, 50 k-points, bands at 3 k-points): 9 s on 16 vCPUs (AMD EPYC).", "Together these used 4.3 vCPU-minutes."]}}